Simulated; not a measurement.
{"formula": "InVO(PO4)", "space_group": "P-1", "property": "phonon spectrum", "method": {"name": "harmonic phonons by finite displacements in r²SCAN+U", "program": "The DFT code for the forces and phonopy 4.13 for the interpolation, with our own scripts for the force constants and sums", "known_error": "In our tests of r²SCAN on magnetic insulators, mostly with a U, the highest optical frequency at Γ, without any longitudinal shift, was typically 1% from the measured one and at worst 35% (17 crystals), and the entropy, which lacks the spins' part, up to 22% too low (4)."}, "notes": ["The force constants are from frozen waves at 8 distinct wavevectors, on a superlattice that is at least 10 Å across.", "The LO–TO splitting is from Born charges and ε∞ found by perturbation theory with PBEsol+U, on the crystal as relaxed in PBEsol+U, with a U of 2.4 eV on V, so the longitudinal modes and the highest frequency are less sure than the rest.", "The optical frequencies at Γ are without the shift of the longitudinal modes.", "The sums over the modes are given whether or not the crystal survives to each temperature, and leave out anharmonicity, thermal expansion and the spins' part.", "An instability between the calculated wavevectors could be missed, as could a weak one to a uniform strain.", "The Debye temperature is that of a Debye spectrum with the same mean frequency, and can lie far from the usual one, which rests on the sound waves.", "The dispersion's lines are in the reciprocal axes of the conventional cell, and run from Γ up to the wave that doubles the primitive cell. A point with * is interpolated, which is least sure for the lowest branches, and can make a real mode imaginary. At ζ = 0 the longitudinal modes have their shift for that direction.", "Wavevectors q are in the reciprocal axes of the conventional cell.", "The remaining notes are on the crystal's structure and ground state.", "In our tests on oxides, the gap in r²SCAN with a U missed measured ones by 0.5 eV on average, and was about as often too wide as too narrow.", "r²SCAN+U can choose the wrong magnetic order, or give one to a crystal that really has none."], "structure": {"cell": {"a": 5.11, "b": 6.28, "c": 6.674, "alpha": 109.38, "beta": 108.75, "gamma": 95.45}, "sites": [["In", "2i", 0.0748, 0.2922, 0.0134], ["V", "2i", 0.3414, 0.8673, 0.7445], ["P", "2i", 0.3312, 0.3117, 0.5988], ["O", "2i", 0.0801, 0.2909, 0.3849], ["O", "2i", 0.2318, 0.1649, 0.7173], ["O", "2i", 0.2697, 0.9903, 0.0394], ["O", "2i", 0.4222, 0.7696, 0.4629], ["O", "2i", 0.4384, 0.5653, 0.7745]], "relaxed_in": "r²SCAN+U (U = 1 eV on V)", "starting_structure": "a guess, made by putting other elements into another crystal's structure, and relaxing or resizing it with learned potentials"}, "values": {"has_imaginary_modes": false, "highest_frequency_cm-1": 1145, "optical_frequencies_at_gamma_cm-1": [86, 120, 123, 131, 164, 174, 185, 202, 215, 224, 228, 231, 259, 261, 275, 294, 295, 324, 359, 361, 368, 400, 406, 412, 431, 439, 439, 454, 467, 534, 548, 581, 585, 606, 611, 621, 653, 973, 979, 988, 993, 1009, 1020, 1039, 1050], "highest_longitudinal_frequency_at_gamma_cm-1": 1138, "frequencies_at_zone_boundary_cm-1": {"q = (0, 1/2, 1/2)": [67, 93, 98, 112, 127, 139, 151, 155, 158, 164, 180, 200, 222, 224, 255, 266, 277, 288, 292, 322, 322, 337, 361, 371, 388, 410, 412, 434, 438, 444, 470, 471, 537, 555, 575, 602, 616, 616, 636, 649, 975, 977, 996, 1004, 1027, 1029, 1053, 1070], "q = (0, 0, 1/2)": [70, 77, 99, 108, 117, 126, 128, 166, 176, 179, 185, 202, 219, 221, 226, 250, 257, 273, 294, 311, 329, 358, 375, 377, 403, 410, 418, 429, 432, 442, 467, 470, 543, 545, 596, 599, 620, 623, 627, 654, 972, 981, 982, 997, 1005, 1029, 1036, 1145], "q = (0, 1/2, 0)": [77, 84, 93, 103, 128, 134, 150, 156, 172, 186, 194, 212, 224, 230, 231, 245, 275, 281, 289, 323, 325, 343, 358, 372, 402, 406, 425, 426, 443, 447, 462, 466, 553, 563, 587, 596, 619, 620, 623, 645, 974, 976, 998, 1000, 1026, 1029, 1043, 1075], "q = (1/2, 0, 1/2)": [80, 90, 91, 100, 118, 140, 146, 147, 177, 178, 193, 197, 214, 224, 244, 257, 265, 274, 312, 319, 335, 343, 370, 372, 406, 409, 410, 419, 448, 452, 478, 484, 555, 564, 575, 588, 595, 610, 624, 649, 976, 977, 983, 1001, 1010, 1031, 1056, 1097], "q = (1/2, 0, 0)": [83, 88, 92, 94, 127, 128, 141, 162, 166, 179, 195, 208, 225, 229, 242, 257, 263, 271, 290, 317, 335, 335, 369, 390, 401, 409, 413, 427, 436, 451, 469, 501, 558, 562, 568, 587, 607, 610, 618, 641, 972, 976, 991, 1001, 1008, 1031, 1066, 1092], "q = (1/2, 1/2, 0)": [83, 90, 102, 117, 126, 144, 161, 169, 171, 173, 183, 204, 220, 228, 232, 248, 281, 289, 302, 322, 329, 337, 368, 372, 393, 415, 415, 424, 433, 462, 480, 497, 543, 562, 573, 594, 602, 607, 616, 637, 972, 976, 997, 1006, 1011, 1021, 1069, 1096], "q = (1/2, 1/2, 1/2)": [84, 88, 107, 113, 116, 141, 143, 173, 178, 178, 210, 215, 225, 232, 239, 247, 253, 296, 308, 310, 320, 338, 363, 383, 400, 406, 418, 423, 440, 465, 476, 490, 540, 561, 571, 589, 611, 613, 624, 626, 974, 978, 994, 1004, 1014, 1015, 1076, 1092]}, "dispersion_cm-1": {"(ζ, 0, 0)": {"ζ = 0": [0, 0, 0, 86, 120, 123, 132, 174, 185, 192, 202, 215, 224, 228, 231, 259, 261, 275, 295, 297, 324, 361, 368, 373, 402, 406, 419, 431, 439, 448, 467, 467, 547, 578, 581, 592, 606, 621, 628, 653, 974, 979, 992, 993, 1009, 1039, 1050, 1092], "ζ = 1/4*": [51, 60, 86, 101, 110, 125, 135, 160, 181, 183, 202, 213, 224, 228, 235, 256, 263, 270, 290, 325, 326, 350, 364, 381, 402, 408, 414, 427, 437, 452, 464, 484, 548, 564, 580, 587, 613, 617, 632, 638, 973, 978, 991, 996, 1005, 1039, 1058, 1091], "ζ = 1/2": [83, 88, 92, 94, 127, 128, 141, 162, 166, 179, 195, 208, 225, 229, 242, 257, 263, 271, 290, 317, 335, 335, 369, 390, 401, 409, 413, 427, 436, 451, 469, 501, 558, 562, 568, 587, 607, 610, 618, 641, 972, 976, 991, 1001, 1008, 1031, 1066, 1092]}, "(0, ζ, 0)": {"ζ = 0": [0, 0, 0, 86, 120, 127, 143, 165, 174, 185, 202, 215, 224, 228, 232, 259, 261, 275, 295, 298, 324, 361, 368, 370, 406, 408, 413, 431, 439, 452, 467, 492, 548, 570, 581, 591, 606, 618, 621, 653, 973, 979, 993, 1009, 1019, 1022, 1039, 1074], "ζ = 1/4*": [50, 53, 89, 95, 118, 133, 149, 158, 171, 182, 201, 210, 217, 233, 237, 249, 260, 278, 300, 303, 330, 351, 361, 372, 402, 411, 422, 430, 441, 444, 465, 479, 549, 568, 582, 596, 611, 619, 621, 649, 970, 981, 996, 1003, 1023, 1026, 1040, 1075], "ζ = 1/2": [77, 84, 93, 103, 128, 134, 150, 156, 172, 186, 194, 212, 224, 230, 231, 245, 275, 281, 289, 323, 325, 343, 358, 372, 402, 406, 425, 426, 443, 447, 462, 466, 553, 563, 587, 596, 619, 620, 623, 645, 974, 976, 998, 1000, 1026, 1029, 1043, 1075]}, "(0, 0, ζ)": {"ζ = 0": [0, 0, 0, 86, 120, 124, 153, 166, 174, 185, 202, 215, 224, 230, 238, 259, 261, 275, 295, 302, 334, 361, 367, 368, 400, 406, 422, 431, 439, 443, 460, 467, 544, 568, 581, 602, 606, 621, 638, 653, 973, 979, 988, 993, 1009, 1026, 1039, 1137], "ζ = 1/4*": [43, 53, 82, 88, 119, 125, 145, 159, 175, 181, 199, 208, 215, 226, 237, 256, 260, 271, 292, 308, 340, 352, 361, 392, 396, 404, 423, 431, 434, 441, 464, 467, 543, 556, 589, 602, 610, 622, 634, 653, 972, 979, 985, 996, 1006, 1028, 1037, 1141], "ζ = 1/2": [70, 77, 99, 108, 117, 126, 128, 166, 176, 179, 185, 202, 219, 221, 226, 250, 257, 273, 294, 311, 329, 358, 375, 377, 403, 410, 418, 429, 432, 442, 467, 470, 543, 545, 596, 599, 620, 623, 627, 654, 972, 981, 982, 997, 1005, 1029, 1036, 1145]}}, "density_of_states": {"bin_width_cm-1": 100, "percent_of_modes": [6, 17, 16, 12, 15, 8, 9, 0, 0, 7, 9, 0]}, "mean_frequency_cm-1": 450, "mean_frequency_by_element_cm-1": {"In": 132, "V": 304, "P": 641, "O": 504}, "debye_temperature_of_the_mean_frequency_K": 863, "widest_gap_cm-1": 311, "branch_groups": [{"branches": 32, "range_cm-1": [0, 513], "kinetic_energy_percent": {"O": 57, "In": 19, "V": 17}}, {"branches": 8, "range_cm-1": [529, 658], "kinetic_energy_percent": {"O": 77, "P": 18}}, {"branches": 8, "range_cm-1": [969, 1145], "kinetic_energy_percent": {"O": 69, "P": 30}}], "zero_point_energy_meV_per_atom": 83.6, "vibrational_free_energy_meV_per_atom": {"50 K": 83, "100 K": 82, "200 K": 75, "298 K": 61, "600 K": -15, "1000 K": -169}, "vibrational_entropy_J_per_K_mol_atoms": {"50 K": 1.0, "100 K": 3.9, "200 K": 10.7, "298 K": 16.8, "600 K": 30.7, "1000 K": 42.4}, "isochoric_heat_capacity_J_per_K_mol_atoms": {"50 K": 2.3, "100 K": 6.6, "200 K": 13.2, "298 K": 17.1, "600 K": 22.1, "1000 K": 23.8}, "isochoric_specific_heat_at_298_K_J_per_g_K": 0.494, "mean_on_site_force_constant_N_per_m": {"In": 150, "V": 330, "P": 977, "O": 314}, "rms_displacement_along_one_axis_at_298_K_Å": {"In": 0.078, "V": 0.062, "P": 0.061, "O": 0.079}, "rms_displacement_along_one_axis_at_0_K_Å": {"In": 0.036, "V": 0.037, "P": 0.038, "O": 0.055}, "rms_displacement_by_axis_at_298_K_Å": {"In": {"a": 0.072, "b": 0.067, "c": 0.087}, "V": {"a": 0.062, "b": 0.061, "c": 0.066}, "P": {"a": 0.064, "b": 0.058, "c": 0.061}, "O": {"a": 0.08, "b": 0.079, "c": 0.08}}}, "ground_state": {"method": "r²SCAN+U", "program": "dft", "energy_above_hull_meV_per_atom": 0, "magnetic_order": "antiferromagnetic"}, "notes_on_the_results": {"notes": ["The zone's boundary is listed only where a wave doubles the cell. The softest mode there has 65% of its kinetic energy on In, 17% on O and 13% on V. In moves furthest.", "The forces are those of its calculated antiferromagnetic order at 0 K."]}, "run_times": {"this_property": ["r²SCAN+U single point, 217 runs (spin-polarised): from 41 s (32 atoms, 64 k-points) to 4.5 min (64 atoms, 32 k-points) on 16 vCPUs, summing to 6.2 h.", "PBEsol+U single point, 3 runs (32 atoms, spin-polarised): from 9 s (24 k-points) to 33 s (128 k-points) on 16 vCPUs (AMD EPYC), summing to 55 s.", "PBEsol+U search for the lowest filling of the orbitals (32 atoms, 12 k-points, spin-polarised, light settings): 2.5 min on 4 vCPUs (AMD EPYC).", "PBEsol+U relaxation (32 atoms, 24 k-points, spin-polarised, 6 steps): 18 s on 16 vCPUs (AMD EPYC).", "PBEsol+U single point with band energies, 3 runs (32 atoms, 128 k-points, spin-polarised): from 29 s (bands at 37 k-points) to 62 s (bands at 107 k-points) on 16 vCPUs (AMD EPYC), summing to 2.1 min.", "PBEsol+U DFPT permittivity and Born charges with their ground state (32 atoms, 40 k-points, further k-points of its own for the field's response, spin-polarised): 2.4 min on 16 vCPUs (AMD EPYC).", "phonopy, phonon spectrum and thermal properties from given force constants (16 atoms): 10 s on 4 vCPUs (AMD EPYC).", "phonopy, phonon density of states from given force constants (16 atoms): 6 s on 4 vCPUs (AMD EPYC).", "phonopy, phonon dispersion from given force constants (16 atoms): 2 s on 4 vCPUs (AMD EPYC).", "Together these used 100 vCPU-hours."]}}